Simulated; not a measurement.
{"formula": "C14H10O2", "space_group": "P-1", "property": "band gap", "method": {"name": "HSE06, without phonons or spin–orbit coupling, but for the values that name the coupling", "program": "dft", "known_error": ""}, "notes": ["Coordinates of k are in the reciprocal axes of the conventional cell."], "structure": {"cell": {"a": 8.108, "b": 8.16, "c": 8.572, "alpha": 93.87, "beta": 116.84, "gamma": 103.92}, "sites": [["C", "2i", 0.1436, 0.2906, 0.1839], ["C", "2i", 0.1727, 0.3577, 0.0516], ["C", "2i", 0.189, 0.1399, 0.2259], ["C", "2i", 0.2042, 0.904, 0.5683], ["C", "2i", 0.2193, 0.9454, 0.4192], ["C", "2i", 0.2457, 0.277, 0.9576], ["C", "2i", 0.2563, 0.7633, 0.6328], ["C", "2i", 0.257, 0.0533, 0.1325], ["C", "2i", 0.2794, 0.3576, 0.8183], ["C", "2i", 0.2857, 0.1251, -0.0007], ["C", "2i", 0.2856, 0.8474, 0.3331], ["C", "2i", 0.3013, 0.8939, 0.1772], ["C", "2i", 0.3233, 0.6633, 0.549], ["C", "2i", 0.3382, 0.7059, 0.4018], ["H", "2i", 0.0895, 0.3538, 0.2578], ["H", "2i", 0.1444, 0.4786, 0.0221], ["H", "2i", 0.1422, 0.3371, 0.6958], ["H", "2i", 0.1527, 0.9833, 0.6311], ["H", "2i", 0.2496, 0.7341, 0.7519], ["H", "2i", 0.3476, 0.0612, 0.9341], ["H", "2i", 0.3739, 0.3043, 0.7859], ["H", "2i", 0.3469, 0.4969, 0.8663], ["H", "2i", 0.3666, 0.5547, 0.6018], ["H", "2i", 0.3919, 0.6323, 0.3357], ["O", "2i", 0.1664, 0.0856, 0.3638], ["O", "2i", 0.3487, 0.8057, 0.0915]], "relaxed_in": "r²SCAN+rVV10", "starting_structure": "a measured one from the Crystallography Open Database"}, "values": {"band_gap_eV": 3.33, "gap_type": "direct", "valence_top_at": "zone-boundary point k = (0, 0.5, −0.5)", "conduction_bottom_at": "zone-boundary point k = (0, 0.5, −0.5)", "least_direct_gap_eV": 3.33, "band_gap_with_spin_orbit_eV": 3.33}, "ground_state": {"method": "r²SCAN+rVV10", "program": "dft", "energy_above_hull_meV_per_atom": 187, "band_gap_eV": 2.64, "magnetic_order": "none"}, "notes_on_the_results": {"notes": ["Spin–orbit coupling doesn't change the gap in r²SCAN on this structure, and so is taken not to change HSE06's.", "The remaining notes are on the crystal's structure and ground state.", "Its volume ends 7% smaller than in the measured structure from which it began. The calculation leaves out thermal and zero-point expansion."]}, "run_times": {"this_property": ["HSE06 single point with band energies (52 atoms, 3×3×3 k-mesh, bands at 7 k-points): 30 s on 32 vCPUs (Intel Xeon).", "r²SCAN single point, 2 runs (52 atoms): 5 s (3×3×3 k-mesh) and 13 s (96 k-points) on 16 vCPUs (AMD EPYC).", "r²SCAN single point with band energies, 3 runs (52 atoms, 3×3×3 k-mesh): from 12 s (bands at 24 k-points) to 24 s (bands at 45 k-points) on 16 vCPUs, summing to 53 s.", "r²SCAN+SOC single point with band energies (52 atoms, 3×3×3 k-mesh, with a search for the band edges over many further k-points): 22 s on 16 vCPUs (AMD EPYC).", "Together these used 41 vCPU-minutes.", "Of these, the runs added for a study of the band edges with spin–orbit coupling (methods run: r²SCAN, r²SCAN+SOC) used 25 vCPU-minutes.", "A calculation may also rest on runs that weren't added for it."]}}